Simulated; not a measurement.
{"formula": "Ba2MnAlTe5", "space_group": "Cmc2_1", "property": "relaxed structure and formation energy", "method": {"name": "r²SCAN+rVV10", "program": "dft"}, "notes": ["A learned potential took the relaxation's first steps, and DFT finished it. No distortion of lower symmetry was looked for, except any that an order of spins or orbitals brings, so the crystal may be unstable against one.", "The values with spin–orbit coupling rest on a further run, with no atom moved and the spins started along c. All the others leave it out.", "The hull is built from a list of measured and predicted phases of these elements, in the same method. Most of those were relaxed by a learned potential and then loosely by DFT, which in a few left the potential's cell as it was.", "In our tests the cohesive energies of 22 transition metals missed by 0.4 eV per atom on average, and a compound carries its elements' errors in proportion.", "The states at the Fermi level are averaged over about 0.1 eV.", "A label such as Ba1 counts that element's sites, in the structure's order.", "Our list of phases has no other structure of this formula, so none was compared.", "r²SCAN+rVV10 can give a metal moments that are too large, or that the real one lacks, and can choose the wrong order."], "caution": "Some of these results are doubtful; see the notes after them.", "structure": {"cell": {"a": 4.339, "b": 21.03, "c": 13.47}, "sites": [["Ba", "4a", 0, 0.1185, 0], ["Ba", "4a", 0, 0.1177, 0.3791], ["Mn", "4a", 0, 0.2242, 0.6539], ["Al", "4a", 0, 0.4334, 0.2294], ["Te", "4a", 0, 0.0416, 0.6233], ["Te", "4a", 0, 0.2846, 0.0212], ["Te", "4a", 0, 0.3099, 0.2813], ["Te", "4a", 0, 0.3518, 0.6885], ["Te", "4a", 0, 0.4903, 0.3981]], "relaxed_in": "r²SCAN+rVV10", "before_relaxation": {"source": "a calculated one from the Alexandria database", "space_group": "Cmc2_1", "cell": {"a": 4.44, "b": 20.421, "c": 13.873}, "sites": [["Ba", "4a", 0, 0.122, 0], ["Ba", "4a", 0, 0.1293, 0.3776], ["Mn", "4a", 0, 0.2095, 0.6627], ["Al", "4a", 0, 0.4268, 0.2555], ["Te", "4a", 0, 0.0664, 0.6437], ["Te", "4a", 0, 0.2885, 0.0348], ["Te", "4a", 0, 0.3028, 0.3096], ["Te", "4a", 0, 0.343, 0.6857], ["Te", "4a", 0, 0.498, 0.4096]]}}, "values": {"formation_energy_eV_per_atom": -1.183, "energy_above_hull_meV_per_atom": 74, "cohesive_energy_eV_per_atom": 3.87, "band_gap_eV": 0.0, "states_at_fermi_level_per_eV_per_atom": 0.22, "unenhanced_sommerfeld_coefficient_mJ_per_K2_per_mol_of_atoms": 0.51, "density_g_per_cm3": 5.37, "volume_Å3_per_atom": 34.15, "magnetic_order": "ferromagnetic", "kind_of_order_is_decided_in_this_method": false, "net_moment_μB_per_formula_unit": 4.0, "formation_energy_with_spin_orbit_eV_per_atom": -1.179, "band_gap_with_spin_orbit_eV": 0.0, "states_at_fermi_level_with_spin_orbit_per_eV_per_atom": 0.24, "dimensions_of_bonding": 3, "is_polar": true, "nearest_neighbours_Å": {"Al–Te": 2.57, "Mn–Te": 2.72, "Ba–Te": 3.4}, "neighbours": {"Ba1": "8 Te at 3.40 to 3.96 Å", "Ba2": "8 Te (7 at 3.42 to 3.66 and 1 at 4.25 Å) [1 more Te at 4.81 Å]", "Mn": "5 Te (1 at 2.72, 2 at 2.82 and 2 at 2.86 Å) [MnTe₅ square pyramid]", "Al": "4 Te (1 at 2.57, 2 at 2.65 and 1 at 2.69 Å) [AlTe₄ tetrahedron, angles 103 to 113°]", "Te1": "2 Al at 2.65 Å (110° apart) and 2 Ba at 3.66 and 3.76 Å", "Te2": "2 Mn at 2.82 Å (101° apart) and 3 Ba (1 at 3.50 and 2 at 3.55 Å)", "Te3": "1 Al at 2.69 Å, 2 Mn at 2.86 Å and 3 Ba (2 at 3.96 and 1 at 4.25 Å)", "Te4": "1 Mn at 2.72 Å and 4 Ba (2 at 3.40 and 2 at 3.42 Å)", "Te5": "1 Al at 2.57 Å and 4 Ba (2 at 3.44 and 2 at 3.46 Å)"}, "lowest_mixture_of_other_formulas": [{"formula": "Ba2MnTe3", "space_group": "Pnma", "share_of_atoms": 0.467, "formation_energy_eV_per_atom": -1.617, "structure_is_from": "the Materials Project"}, {"formula": "BaAl2Te4", "space_group": "P4/nbm", "share_of_atoms": 0.389, "formation_energy_eV_per_atom": -1.061, "structure_is_from": "the Materials Project"}, {"formula": "MnTe2", "space_group": "P-3m1", "share_of_atoms": 0.1, "formation_energy_eV_per_atom": -0.41, "structure_is_by_analogy": true}, {"formula": "BaTe3", "space_group": "P-42_1m", "share_of_atoms": 0.044, "formation_energy_eV_per_atom": -1.085, "structure_is_from": "the Materials Project"}], "energy_above_that_mixture_meV_per_atom": 74}, "notes_on_the_results": {"notes": ["The crystal's relaxation moved far from the starting structure.", "Through its 8 Te, Ba1 shares faces with 3 Ba, edges with 3 Ba, 3 Mn and 2 Al, and corners with 4 Ba, 2 Mn and 2 Al. Through its 8 Te, Ba2 shares faces with 3 Ba, edges with 3 Ba and 3 Mn, and corners with 4 Ba, 2 Mn and 5 Al. Through its 5 Te, Mn shares edges with 6 Ba and 2 Mn, and corners with 4 Ba and 2 Al. Through its 4 Te, Al shares edges with 2 Ba, and corners with 7 Ba, 2 Mn and 2 Al (Al–Te–Al 110°).", "The formation energy is relative to bcc Ba, antiferromagnetic δ-Mn (lower in r²SCAN+rVV10 than its usual form), fcc Al and trigonal Te.", "The MnTe₂ in the mixture lies 5 meV per atom below a measured form, which is in space group Pa-3 (COD 1011352).", "The magnetic order is undecided, since the lowest states are too close to rank with confidence.", "It has no gap, as the valence and conduction bands overlap, by at least 0.39 eV.", "With spin–orbit coupling it has no gap, as the valence and conduction bands, of both spins together, overlap by at least 0.42 eV. Without it there is none, as they overlap by at least 0.39 eV. The two overlaps come from different k-points, so a change in them needn't all be the coupling's."], "on_the_method": {"known_error": "On compounds with a large volume per atom in our tests, it missed measured formation enthalpies by 0.06 eV per atom and volumes by 1.7% on average. Its competing phases and elements may have used any of our builds. Put on one zero, their energies agreed within 0.13 meV per atom in nine of ten, but about one magnetic run in fifty ended in another state."}}, "run_times": {"relaxation_and_ground_state": ["The learned potential PET-OMat, first guess at the structure, which DFT may not use (18 atoms): 10 s on 4 vCPUs (AMD EPYC).", "r²SCAN+rVV10 single point (18 atoms, 20 k-points, spin-polarised): 52 s on 4 vCPUs (AMD EPYC).", "r²SCAN+rVV10 single point, 14 runs (spin-polarised): from 23 s (18 atoms, 81 k-points, light settings) to 5.2 min (72 atoms, 40 k-points) on 16 vCPUs (AMD EPYC), summing to 17 min.", "r²SCAN+rVV10 relaxation (18 atoms, 81 k-points, spin-polarised, 13 steps): 2.2 min on 16 vCPUs (AMD EPYC).", "r²SCAN+rVV10 single point with band energies, 4 runs (18 atoms, 160 k-points, spin-polarised): from 53 s (bands at 12 k-points) to 2.0 min (bands at 98 k-points) on 16 vCPUs (AMD EPYC), summing to 5.0 min.", "r²SCAN+rVV10 single point with density of states (18 atoms, 60 k-points, 480-point k-mesh for the density of states, spin-polarised): 47 s on 16 vCPUs (AMD EPYC).", "r²SCAN+rVV10+SOC single point with density of states (18 atoms, 60 k-points, 480-point k-mesh for the density of states): 2.9 min on 16 vCPUs (AMD EPYC).", "r²SCAN+rVV10+SOC single point with band energies (18 atoms, 60 k-points, bands at 17 k-points): 96 s on 16 vCPUs (AMD EPYC).", "Together these used 8.0 vCPU-hours."]}}